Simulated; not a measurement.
{"material": "amorphous Ga₀.₈Ge₀.₂O₁.₆ on Si", "family": "amorphous insulators on silicon, germanium and other cubic channels", "design": {"channel": "Si", "host": "Ga", "guest": "Ge", "share": 0.2, "nitrogen": 0}, "what": "one periodic stack of amorphous Ga₀.₈Ge₀.₂O₁.₆ and Si(001), with two interfaces", "formula": "Ga40Ge10O96Si88", "method": "A stack is periodic, with two abrupt interfaces on Si(001), and has no native oxide, interlayer, hydrogen or fixed charge. The insulator has just enough extra anions to take the electrons of the faces' cut bonds. The insulator was melted and quenched between the faces by the learned potential PET-MAD, with every mass set to 25 u, under restraints that keep the channel whole, its back bonds free of anions, the anions apart and the film unpolarised. Then r²SCAN relaxed it for up to about eight steps at one k-point, with the channel's inner planes held, and lined up the two sides by the potentials at their atoms. The insulator's edges are medians over 6 cells of the glass alone, which PET-MAD quenched and r²SCAN relaxed. They are from PBE0 with 1/ε∞ of exact exchange, in one snapshot of PET-MAD's zero-point and 300 K vibrations. The channel's edges are HSE06's at r²SCAN's lattice, with the valence edge raised as spin–orbit coupling raises r²SCAN's. The code is our DFT code, but for the channel's lattice and spin–orbit shift and the glass's ε∞, which are VASP's.", "check_against_measurements": {"summary": "This method failed its check, against internal photoemission from one group on 12 channels and photoemission from seven groups on silicon. Between channels, a change in the insulator's conduction edge over the channel's valence edge was 0.68 eV off (root mean square), where 0.5 was allowed and predicting no change gives 0.70. A change of insulator was 0.69 eV off for electrons, against 0.64, and 0.87 for holes, against 0.92. Without silica, both were about twice as far off as predicting no change. Against internal photoemission, the conduction edges of insulators other than silica lay 0.5 eV too low on silicon, on average, and 0.5 eV too high on germanium. Barriers for holes were 0.7 eV too high on average, and Al₂O₃'s and HfO₂'s on silicon 0.9 to 2.3 eV too high. Nine of the alloy channels weren't compared, SiGe among them. The channel's gap, which the barrier for electrons subtracts, is unchecked, as are the density, the permittivity and the bonds.", "properties": {}}, "caveats": ["The potential feels no long-range field, and it sets where the ions near the interface end up, and so the interface's dipole. Melting eight pairs again in r²SCAN moved their mean barriers by up to 0.7 eV, and the standard errors leave that out.", "A stack has a gap if r²SCAN gives it over 0.3 eV at its one k-point. The others are averaged in, and the mean is unsound if they are the majority.", "By our own rule, a cell is partly crystallised if its cations' strongest Bragg peak is over half a perfect crystal's. Glassy ones have 0.15 to 0.4 of it, and some lie between.", "The hybrid's gaps of these glasses can miss those of real films by about 2 eV either way. Silica's is 9.9 eV against a measured 8.9 (Afanas'ev and Stesmans, 2000)."], "this_stack": {"electron_barrier_ev": null, "hole_barrier_ev": null, "r2scan_gap_at_one_k_point_ev": 0.026}, "mean_of_all_stacks": {"electron_barrier_ev": null, "hole_barrier_ev": null, "percent_with_a_gap": 30.0}, "partly_crystallised": false, "strongest_bragg_peak_of_the_cations": 0.239, "mean_atom_of_the_channel_faces": {"bonds_to_insulator_anions": 2.0, "bonds_to_insulator_cations": 0.0, "bonds_along_the_face": 0.0, "share_with_under_four_bonds": 0.0}, "largest_force_left_ev_angstrom": 0.055, "quench_ps": 15.3, "structure_from_learned_potential": {"lattice_angstrom": [[10.88, 0.0, 0.0], [0.0, 10.88, 0.0], [0.0, 0.0, 32.146]], "sites_fractional": [["Si", 0.0181, 0.018, 0.4231], ["Si", 0.2313, 0.2206, 0.4253], ["Si", 0.974, 0.4789, 0.4292], ["Si", 0.2575, 0.7589, 0.4175], ["Si", 0.4778, 0.9486, 0.4287], ["Si", 0.7677, 0.2681, 0.4236], ["Si", 0.5232, 0.5226, 0.4244], ["Si", 0.7386, 0.7243, 0.424], ["Si", 0.1262, 0.3745, 0.3856], ["Si", 0.3808, 0.114, 0.3861], ["Si", 0.123, 0.8786, 0.3785], ["Si", 0.3782, 0.6211, 0.3795], ["Si", 0.6236, 0.3745, 0.3821], ["Si", 0.8738, 0.1241, 0.3816], ["Si", 0.6283, 0.8673, 0.3827], ["Si", 0.879, 0.6192, 0.3817], ["Si", 0.0009, 0.2521, 0.3399], ["Si", 0.2534, 0.0022, 0.3387], ["Si", 0.9986, 0.7485, 0.3389], ["Si", 0.248, 0.4965, 0.3399], ["Si", 0.4985, 0.2458, 0.3412], ["Si", 0.7479, 0.999, 0.3399], ["Si", 0.5011, 0.7494, 0.3382], ["Si", 0.7497, 0.4984, 0.3388], ["Si", 0.125, 0.125, 0.2961], ["Si", 0.375, 0.375, 0.2961], ["Si", 0.125, 0.625, 0.2961], ["Si", 0.375, 0.875, 0.2961], ["Si", 0.625, 0.125, 0.2961], ["Si", 0.875, 0.375, 0.2961], ["Si", 0.625, 0.625, 0.2961], ["Si", 0.875, 0.875, 0.2961], ["Si", 0.0, 0.0, 0.2538], ["Si", 0.25, 0.25, 0.2538], ["Si", 0.0, 0.5, 0.2538], ["Si", 0.25, 0.75, 0.2538], ["Si", 0.5, 0.0, 0.2538], ["Si", 0.75, 0.25, 0.2538], ["Si", 0.5, 0.5, 0.2538], ["Si", 0.75, 0.75, 0.2538], ["Si", 0.125, 0.375, 0.2115], ["Si", 0.375, 0.125, 0.2115], ["Si", 0.125, 0.875, 0.2115], ["Si", 0.375, 0.625, 0.2115], ["Si", 0.625, 0.375, 0.2115], ["Si", 0.875, 0.125, 0.2115], ["Si", 0.625, 0.875, 0.2115], ["Si", 0.875, 0.625, 0.2115], ["Si", 0.0, 0.25, 0.1692], ["Si", 0.25, 0.0, 0.1692], ["Si", 0.0, 0.75, 0.1692], ["Si", 0.25, 0.5, 0.1692], ["Si", 0.5, 0.25, 0.1692], ["Si", 0.75, 0.0, 0.1692], ["Si", 0.5, 0.75, 0.1692], ["Si", 0.75, 0.5, 0.1692], ["Si", 0.125, 0.125, 0.1269], ["Si", 0.375, 0.375, 0.1269], ["Si", 0.125, 0.625, 0.1269], ["Si", 0.375, 0.875, 0.1269], ["Si", 0.625, 0.125, 0.1269], ["Si", 0.875, 0.375, 0.1269], ["Si", 0.625, 0.625, 0.1269], ["Si", 0.875, 0.875, 0.1269], ["Si", 0.999, 0.0015, 0.0822], ["Si", 0.2538, 0.2503, 0.0853], ["Si", 0.9944, 0.5028, 0.0841], ["Si", 0.2502, 0.7573, 0.0855], ["Si", 0.4979, 0.0008, 0.0841], ["Si", 0.7499, 0.2523, 0.0806], ["Si", 0.5009, 0.4984, 0.0831], ["Si", 0.7484, 0.7542, 0.0839], ["Si", 0.1284, 0.3777, 0.0454], ["Si", 0.3803, 0.1309, 0.0412], ["Si", 0.1392, 0.887, 0.0403], ["Si", 0.3792, 0.6371, 0.0447], ["Si", 0.6241, 0.3808, 0.0358], ["Si", 0.8735, 0.1221, 0.0366], ["Si", 0.6235, 0.8799, 0.0411], ["Si", 0.8708, 0.6315, 0.0404], ["Si", 0.0261, 0.2396, 0.0014], ["Si", 0.2413, 0.0398, 0.9934], ["Si", 0.0309, 0.7361, 0.0045], ["Si", 0.2343, 0.529, 0.007], ["Si", 0.5212, 0.2264, 0.9943], ["Si", 0.725, 0.0098, 0.9926], ["Si", 0.5099, 0.7462, 0.9977], ["Si", 0.7202, 0.5401, 0.9945], ["O", 0.441, 0.1904, 0.7094], ["O", 0.7475, 0.9722, 0.857], ["O", 0.4408, 0.8132, 0.9578], ["O", 0.6129, 0.6434, 0.9834], ["O", 0.3061, 0.4942, 0.9646], ["Ga", 0.6733, 0.1198, 0.6564], ["O", 0.3753, 0.2694, 0.7905], ["O", 0.6066, 0.9196, 0.5593], ["O", 0.4417, 0.3202, 0.6253], ["O", 0.6496, 0.0438, 0.7094], ["O", 0.2335, 0.1296, 0.6503], ["Ga", 0.0195, 0.1482, 0.5501], ["O", 0.1402, 0.3098, 0.8138], ["Ga", 0.0352, 0.3375, 0.9094], ["O", 0.9439, 0.6785, 0.6403], ["O", 0.2481, 0.5083, 0.5029], ["Ga", 0.7343, 0.8618, 0.899], ["O", 0.3632, 0.8538, 0.4359], ["O", 0.8801, 0.8766, 0.5515], ["Ga", 0.3892, 0.1401, 0.9152], ["O", 0.1672, 0.0568, 0.8208], ["O", 0.3374, 0.7308, 0.7314], ["O", 0.9015, 0.4462, 0.6074], ["Ga", 0.2827, 0.366, 0.8423], ["Ga", 0.5354, 0.3355, 0.8105], ["O", 0.9558, 0.4748, 0.8881], ["Ge", 0.5118, 0.8509, 0.5199], ["O", 0.8268, 0.3761, 0.5265], ["O", 0.9858, 0.3197, 0.962], ["O", 0.7317, 0.992, 0.6226], ["O", 0.872, 0.3697, 0.435], ["O", 0.0204, 0.1915, 0.8828], ["O", 0.994, 0.5286, 0.4767], ["Ga", 0.5292, 0.5916, 0.8608], ["O", 0.391, 0.567, 0.6515], ["Ga", 0.9206, 0.8356, 0.4956], ["Ge", 0.8798, 0.5432, 0.7879], ["Ga", 0.8117, 0.5694, 0.6387], ["O", 0.5151, 0.0777, 0.6339], ["O", 0.0054, 0.1829, 0.6086], ["O", 0.1228, 0.6594, 0.8958], ["Ga", 0.6603, 0.504, 0.7318], ["Ga", 0.0447, 0.8549, 0.5725], ["O", 0.7655, 0.4859, 0.6864], ["O", 0.6678, 0.2293, 0.8228], ["O", 0.7612, 0.2529, 0.6521], ["O", 0.0616, 0.7724, 0.5205], ["O", 0.1758, 0.6947, 0.4516], ["Ga", 0.5631, 0.9204, 0.6173], ["Ga", 0.4951, 0.0357, 0.7441], ["O", 0.5382, 0.4063, 0.7561], ["Ge", 0.454, 0.8634, 0.9053], ["O", 0.736, 0.5932, 0.7717], ["O", 0.377, 0.6348, 0.8856], ["Ga", 0.2263, 0.8602, 0.7491], ["Ga", 0.3072, 0.6847, 0.8315], ["O", 0.6802, 0.5328, 0.863], ["O", 0.7931, 0.7712, 0.4678], ["O", 0.3013, 0.0267, 0.947], ["Ga", 0.4173, 0.514, 0.5185], ["O", 0.4512, 0.4292, 0.8472], ["O", 0.509, 0.0219, 0.8955], ["O", 0.4759, 0.4701, 0.4678], ["O", 0.9987, 0.8053, 0.961], ["O", 0.3566, 0.8457, 0.5382], ["Ga", 0.0925, 0.4638, 0.7122], ["O", 0.1049, 0.8664, 0.7125], ["Ge", 0.059, 0.1829, 0.831], ["Ga", 0.8047, 0.5498, 0.8987], ["O", 0.3595, 0.5895, 0.5709], ["Ge", 0.7481, 0.2403, 0.5205], ["Ga", 0.3911, 0.3308, 0.7371], ["Ga", 0.9842, 0.8183, 0.6781], ["Ga", 0.2211, 0.3421, 0.5129], ["Ga", 0.3343, 0.4508, 0.6083], ["O", 0.8373, 0.8335, 0.7081], ["O", 0.6044, 0.8257, 0.6655], ["O", 0.1366, 0.6026, 0.6796], ["Ga", 0.5319, 0.6683, 0.654], ["O", 0.7131, 0.216, 0.4684], ["O", 0.9597, 0.6379, 0.8212], ["O", 0.6301, 0.6249, 0.4345], ["O", 0.5524, 0.624, 0.7117], ["O", 0.115, 0.0135, 0.5649], ["O", 0.5341, 0.9484, 0.4774], ["Ga", 0.0694, 0.546, 0.8509], ["O", 0.0745, 0.2928, 0.5324], ["O", 0.4671, 0.6732, 0.8099], ["O", 0.1252, 0.6243, 0.9914], ["O", 0.0067, 0.3422, 0.6828], ["O", 0.3293, 0.9983, 0.7571], ["O", 0.3284, 0.8632, 0.8701], ["O", 0.6272, 0.1224, 0.9845], ["Ga", 0.495, 0.7187, 0.7562], ["Ga", 0.1206, 0.621, 0.4999], ["Ga", 0.5117, 0.3089, 0.571], ["O", 0.8117, 0.6175, 0.5502], ["O", 0.5036, 0.0602, 0.8032], ["O", 0.1774, 0.7483, 0.5986], ["Ga", 0.6147, 0.058, 0.8464], ["O", 0.8487, 0.7255, 0.8992], ["O", 0.6254, 0.201, 0.5532], ["Ga", 0.0305, 0.3373, 0.6255], ["O", 0.9697, 0.5046, 0.7451], ["O", 0.0562, 0.5571, 0.5583], ["O", 0.0374, 0.8979, 0.8797], ["O", 0.2207, 0.5378, 0.8241], ["Ga", 0.2975, 0.5995, 0.6976], ["O", 0.5794, 0.8657, 0.75], ["O", 0.7516, 0.9341, 0.9506], ["O", 0.6579, 0.6174, 0.6178], ["O", 0.4551, 0.2543, 0.9501], ["O", 0.2866, 0.2608, 0.4695], ["O", 0.8638, 0.4021, 0.8158], ["O", 0.9256, 0.1527, 0.8004], ["O", 0.1277, 0.1364, 0.9876], ["O", 0.7774, 0.4976, 0.9513], ["O", 0.4419, 0.7924, 0.6172], ["Ge", 0.3313, 0.7457, 0.5804], ["Ge", 0.8115, 0.2647, 0.7955], ["Ga", 0.6495, 0.6028, 0.558], ["O", 0.339, 0.1947, 0.8636], ["Ga", 0.1734, 0.9072, 0.8491], ["O", 0.5832, 0.7785, 0.8879], ["Ga", 0.2581, 0.5526, 0.9155], ["O", 0.963, 0.9719, 0.4667], ["O", 0.5463, 0.6927, 0.5231], ["O", 0.7667, 0.2925, 0.7441], ["O", 0.1675, 0.4398, 0.62], ["O", 0.353, 0.3535, 0.5525], ["Ga", 0.7697, 0.9903, 0.5675], ["Ga", 0.3345, 0.1082, 0.8102], ["Ge", 0.9104, 0.4921, 0.5509], ["Ga", 0.112, 0.0538, 0.6246], ["Ge", 0.0048, 0.7691, 0.9087], ["Ga", 0.3894, 0.1747, 0.6539], ["O", 0.8487, 0.1208, 0.539], ["O", 0.2065, 0.8012, 0.8045], ["O", 0.1905, 0.4097, 0.8925], ["O", 0.5631, 0.4605, 0.5501], ["Ga", 0.8375, 0.3293, 0.6944], ["O", 0.0173, 0.9142, 0.6305], ["O", 0.121, 0.1219, 0.4347], ["Ga", 0.0911, 0.6025, 0.6184], ["Ge", 0.6893, 0.8821, 0.7084], ["O", 0.2676, 0.4397, 0.7215]]}, "structure_after_r2scan": {"lattice_angstrom": [[10.88, 0.0, 0.0], [0.0, 10.88, 0.0], [0.0, 0.0, 32.146]], "sites_fractional": [["Si", 0.0164, 0.0181, 0.423], ["Si", 0.2295, 0.2194, 0.4251], ["Si", 0.9688, 0.475, 0.4305], ["Si", 0.2528, 0.7566, 0.4173], ["Si", 0.471, 0.945, 0.4284], ["Si", 0.7651, 0.265, 0.4221], ["Si", 0.5223, 0.5219, 0.4238], ["Si", 0.7344, 0.7251, 0.4236], ["Si", 0.1244, 0.375, 0.3868], ["Si", 0.3791, 0.1131, 0.3865], ["Si", 0.1208, 0.8783, 0.3785], ["Si", 0.3762, 0.6199, 0.3799], ["Si", 0.6219, 0.3739, 0.3817], ["Si", 0.8725, 0.1222, 0.381], ["Si", 0.6242, 0.8677, 0.3827], ["Si", 0.8779, 0.619, 0.3831], ["Si", 0.0001, 0.2523, 0.3403], ["Si", 0.2522, 0.0013, 0.3388], ["Si", 0.9976, 0.7472, 0.339], ["Si", 0.2465, 0.4958, 0.3401], ["Si", 0.4972, 0.2444, 0.3409], ["Si", 0.7461, 0.9976, 0.3396], ["Si", 0.4991, 0.7479, 0.3383], ["Si", 0.7499, 0.4981, 0.3392], ["Si", 0.125, 0.125, 0.2961], ["Si", 0.375, 0.375, 0.2961], ["Si", 0.125, 0.625, 0.2961], ["Si", 0.375, 0.875, 0.2961], ["Si", 0.625, 0.125, 0.2961], ["Si", 0.875, 0.375, 0.2961], ["Si", 0.625, 0.625, 0.2961], ["Si", 0.875, 0.875, 0.2961], ["Si", 0.0, 0.0, 0.2538], ["Si", 0.25, 0.25, 0.2538], ["Si", 0.0, 0.5, 0.2538], ["Si", 0.25, 0.75, 0.2538], ["Si", 0.5, 0.0, 0.2538], ["Si", 0.75, 0.25, 0.2538], ["Si", 0.5, 0.5, 0.2538], ["Si", 0.75, 0.75, 0.2538], ["Si", 0.125, 0.375, 0.2115], ["Si", 0.375, 0.125, 0.2115], ["Si", 0.125, 0.875, 0.2115], ["Si", 0.375, 0.625, 0.2115], ["Si", 0.625, 0.375, 0.2115], ["Si", 0.875, 0.125, 0.2115], ["Si", 0.625, 0.875, 0.2115], ["Si", 0.875, 0.625, 0.2115], ["Si", 0.0, 0.25, 0.1692], ["Si", 0.25, 0.0, 0.1692], ["Si", 0.0, 0.75, 0.1692], ["Si", 0.25, 0.5, 0.1692], ["Si", 0.5, 0.25, 0.1692], ["Si", 0.75, 0.0, 0.1692], ["Si", 0.5, 0.75, 0.1692], ["Si", 0.75, 0.5, 0.1692], ["Si", 0.125, 0.125, 0.1269], ["Si", 0.375, 0.375, 0.1269], ["Si", 0.125, 0.625, 0.1269], ["Si", 0.375, 0.875, 0.1269], ["Si", 0.625, 0.125, 0.1269], ["Si", 0.875, 0.375, 0.1269], ["Si", 0.625, 0.625, 0.1269], ["Si", 0.875, 0.875, 0.1269], ["Si", 0.999, 0.0011, 0.0824], ["Si", 0.2533, 0.2502, 0.0853], ["Si", 0.9944, 0.5024, 0.0844], ["Si", 0.2504, 0.7569, 0.0855], ["Si", 0.4974, 0.0006, 0.0844], ["Si", 0.7497, 0.2509, 0.0807], ["Si", 0.5014, 0.4973, 0.0834], ["Si", 0.7486, 0.7533, 0.0841], ["Si", 0.1256, 0.3754, 0.0455], ["Si", 0.3788, 0.1292, 0.0413], ["Si", 0.1379, 0.8857, 0.0402], ["Si", 0.3774, 0.6336, 0.0451], ["Si", 0.6229, 0.3783, 0.0357], ["Si", 0.872, 0.1194, 0.0366], ["Si", 0.6212, 0.8778, 0.0416], ["Si", 0.8702, 0.6298, 0.0403], ["Si", 0.0241, 0.2364, 0.002], ["Si", 0.2389, 0.0375, 0.9945], ["Si", 0.0308, 0.7334, 0.0052], ["Si", 0.2325, 0.5254, 0.0078], ["Si", 0.52, 0.2229, 0.995], ["Si", 0.7229, 0.0069, 0.994], ["Si", 0.509, 0.7416, 0.9993], ["Si", 0.7192, 0.5373, 0.9957], ["O", 0.436, 0.1802, 0.7086], ["O", 0.7436, 0.9652, 0.8582], ["O", 0.4363, 0.8062, 0.9591], ["O", 0.6124, 0.6411, 0.9839], ["O", 0.3022, 0.4867, 0.9652], ["Ga", 0.6725, 0.1104, 0.6569], ["O", 0.3739, 0.2592, 0.7895], ["O", 0.6046, 0.9152, 0.5588], ["O", 0.4375, 0.3125, 0.6233], ["O", 0.6457, 0.0317, 0.7093], ["O", 0.2332, 0.1214, 0.6477], ["Ga", 0.0149, 0.1445, 0.5477], ["O", 0.1399, 0.3026, 0.8135], ["Ga", 0.0306, 0.332, 0.9101], ["O", 0.9414, 0.6706, 0.6391], ["O", 0.2447, 0.5067, 0.5007], ["Ga", 0.7313, 0.8557, 0.9009], ["O", 0.3578, 0.8491, 0.4379], ["O", 0.8777, 0.8753, 0.5509], ["Ga", 0.3856, 0.1357, 0.9165], ["O", 0.1663, 0.0506, 0.8215], ["O", 0.3354, 0.7185, 0.7315], ["O", 0.9011, 0.4428, 0.6026], ["Ga", 0.2805, 0.3595, 0.8432], ["Ga", 0.5329, 0.3248, 0.8086], ["O", 0.9521, 0.4695, 0.8879], ["Ge", 0.5098, 0.8481, 0.519], ["O", 0.8128, 0.3741, 0.525], ["O", 0.9804, 0.3144, 0.9621], ["O", 0.7305, 0.985, 0.6221], ["O", 0.8689, 0.3645, 0.4364], ["O", 0.0163, 0.1875, 0.8824], ["O", 0.9857, 0.5215, 0.4802], ["Ga", 0.5259, 0.5785, 0.8607], ["O", 0.3894, 0.5585, 0.6501], ["Ga", 0.9172, 0.8364, 0.4947], ["Ge", 0.8788, 0.5279, 0.7868], ["Ga", 0.8106, 0.5587, 0.6351], ["O", 0.5141, 0.0687, 0.6341], ["O", 0.0028, 0.1782, 0.6062], ["O", 0.1209, 0.654, 0.8954], ["Ga", 0.6591, 0.4924, 0.7294], ["Ga", 0.0421, 0.8523, 0.5713], ["O", 0.764, 0.4765, 0.6837], ["O", 0.6642, 0.2179, 0.8215], ["O", 0.7653, 0.2399, 0.6531], ["O", 0.0597, 0.7731, 0.5191], ["O", 0.1643, 0.6895, 0.4495], ["Ga", 0.5632, 0.9122, 0.6171], ["Ga", 0.4911, 0.0227, 0.7443], ["O", 0.5359, 0.3968, 0.7546], ["Ge", 0.4506, 0.8573, 0.907], ["O", 0.7364, 0.5793, 0.7696], ["O", 0.376, 0.6216, 0.886], ["Ga", 0.2244, 0.8481, 0.7488], ["Ga", 0.3066, 0.6782, 0.833], ["O", 0.6796, 0.5296, 0.8631], ["O", 0.7883, 0.7733, 0.4676], ["O", 0.2983, 0.0205, 0.9476], ["Ga", 0.4133, 0.5112, 0.5172], ["O", 0.4514, 0.4182, 0.8461], ["O", 0.5016, 0.0158, 0.8954], ["O", 0.4749, 0.4669, 0.4672], ["O", 0.9991, 0.8022, 0.9611], ["O", 0.3555, 0.8445, 0.5384], ["Ga", 0.0911, 0.4537, 0.7104], ["O", 0.1038, 0.8508, 0.7118], ["Ge", 0.057, 0.1771, 0.831], ["Ga", 0.8019, 0.5451, 0.8997], ["O", 0.3536, 0.5859, 0.5695], ["Ge", 0.7418, 0.2351, 0.518], ["Ga", 0.3876, 0.3211, 0.736], ["Ga", 0.9822, 0.8102, 0.6766], ["Ga", 0.2159, 0.3414, 0.5119], ["Ga", 0.3303, 0.4449, 0.6066], ["O", 0.8379, 0.8287, 0.7076], ["O", 0.6068, 0.8145, 0.6645], ["O", 0.1338, 0.5936, 0.6787], ["Ga", 0.5319, 0.6585, 0.6522], ["O", 0.7081, 0.2078, 0.466], ["O", 0.9629, 0.6249, 0.8179], ["O", 0.6271, 0.6251, 0.4349], ["O", 0.5514, 0.6139, 0.7103], ["O", 0.1115, 0.0107, 0.563], ["O", 0.5305, 0.9474, 0.477], ["Ga", 0.0681, 0.5389, 0.8513], ["O", 0.0672, 0.2933, 0.5314], ["O", 0.465, 0.6624, 0.81], ["O", 0.1252, 0.6221, 0.9911], ["O", 0.0065, 0.335, 0.6795], ["O", 0.3257, 0.9868, 0.7564], ["O", 0.3248, 0.8497, 0.8714], ["O", 0.6257, 0.1191, 0.9841], ["Ga", 0.493, 0.7045, 0.756], ["Ga", 0.1187, 0.6212, 0.4996], ["Ga", 0.5071, 0.3045, 0.5691], ["O", 0.8115, 0.6129, 0.5463], ["O", 0.4984, 0.0477, 0.8037], ["O", 0.1751, 0.7447, 0.5979], ["Ga", 0.6098, 0.0478, 0.8469], ["O", 0.8477, 0.7203, 0.8992], ["O", 0.6184, 0.196, 0.5505], ["Ga", 0.0244, 0.3344, 0.6219], ["O", 0.9628, 0.4756, 0.7437], ["O", 0.0555, 0.5574, 0.5563], ["O", 0.0361, 0.8908, 0.8792], ["O", 0.2206, 0.5309, 0.8248], ["Ga", 0.295, 0.5906, 0.6963], ["O", 0.5767, 0.8519, 0.7494], ["O", 0.7495, 0.9294, 0.9518], ["O", 0.6567, 0.6093, 0.6151], ["O", 0.4531, 0.2505, 0.9504], ["O", 0.2842, 0.2571, 0.4699], ["O", 0.8579, 0.3909, 0.8164], ["O", 0.9258, 0.1447, 0.7996], ["O", 0.1277, 0.1362, 0.9868], ["O", 0.774, 0.4932, 0.9519], ["O", 0.4399, 0.7858, 0.617], ["Ge", 0.3291, 0.7422, 0.5798], ["Ge", 0.8087, 0.2539, 0.7949], ["Ga", 0.6501, 0.5964, 0.555], ["O", 0.3356, 0.1896, 0.8642], ["Ga", 0.1726, 0.8998, 0.8491], ["O", 0.58, 0.7742, 0.8894], ["Ga", 0.2541, 0.5464, 0.9167], ["O", 0.9619, 0.9744, 0.4673], ["O", 0.5431, 0.6897, 0.5223], ["O", 0.7655, 0.2833, 0.7434], ["O", 0.1634, 0.4355, 0.6176], ["O", 0.3476, 0.3506, 0.5514], ["Ga", 0.766, 0.9876, 0.5669], ["Ga", 0.3322, 0.1019, 0.8108], ["Ge", 0.9132, 0.4889, 0.5427], ["Ga", 0.1088, 0.0502, 0.6224], ["Ge", 0.0037, 0.7642, 0.9093], ["Ga", 0.3883, 0.1675, 0.6527], ["O", 0.8434, 0.1182, 0.5378], ["O", 0.2056, 0.7932, 0.8048], ["O", 0.1855, 0.4045, 0.8926], ["O", 0.5571, 0.4574, 0.5494], ["Ga", 0.8406, 0.3231, 0.6944], ["O", 0.0163, 0.9093, 0.6296], ["O", 0.1186, 0.1219, 0.4349], ["Ga", 0.0872, 0.5973, 0.616], ["Ge", 0.6878, 0.8708, 0.7083], ["O", 0.2652, 0.4307, 0.7203]]}, "definitions": "The barrier for holes is the channel's valence edge less the insulator's, and that for electrons is the insulator's conduction edge less the channel's. By our own rule, the glass's valence edge passes over one filled level for every 20 anions, which in oxides usually puts it 0.2 to 0.7 eV under the highest, and with nitrogen can put it further. Its conduction edge passes over up to as many empty levels that are spread over fewer than ten atoms.", "notes_on_the_results": {"why_null": "Most of this design's stacks have no gap, so charge can cross their interfaces and pin the line-up. The mean barriers are left null, as are those of each stack with no gap."}, "run_times": ["r²SCAN and HSE06 on the channel's crystal in our DFT code (8 atoms): 26 s on 16 vCPUs (Intel Xeon).", "melt, quench and vibrations of the glass with PET-MAD, 6 runs (117 atoms): 2,057 to 2,194 s each on 4 vCPUs (AMD EPYC).", "r²SCAN relaxation of the glass in our DFT code, 6 runs (117 atoms): 357 to 441 s each on 16 vCPUs (Intel Xeon).", "levels of the glass in our DFT code, once with HSE06 and twice with dielectric-dependent PBE0, 6 runs (117 atoms): 506 to 1,132 s each on 16 vCPUs (Intel Xeon).", "melt and quench of the insulator on the channel with PET-MAD, 10 runs (234 atoms): 721 to 1,698 s each on 16 vCPUs (AMD EPYC, Intel Xeon).", "r²SCAN relaxation of the stack in our DFT code, 10 runs (234 atoms): 121 to 409 s each on 16 vCPUs (AMD EPYC, Intel Xeon)."]}